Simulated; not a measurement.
{"material": "NiAl(110) on Ti-ended Ti₃AlC₂(0001) (312 MAX structure)", "family": "metal films on conducting carbides and nitrides", "design": {"metal": "NiAl(110)", "substrate": "Ti3AlC2(0001):Ti"}, "interface": "NiAl(110) on Ti-ended Ti₃AlC₂(0001) (312 MAX structure)", "metal_structure": "caesium chloride", "model": "A clean film on a clean face, at 0 K. It is strained to a common cell with at least six of its atoms to a layer, and never to a smaller one or a multiple of that, even where the two lattices match, so it usually meets the face at many different sites. The work of adhesion is the work to part them, or twice the metal's surface energy if that is less. The contact angle follows from it by the Young–Dupré equation.", "method": "r²SCAN+rVV10 with PAW at 450 eV, in the DFT code. The learned potential PET-MAD searched for the face's reconstruction and the film's placing, and DFT relaxed the lowest that it found, with the ceramic's lower half held and the film's outer layers rigid. There is no dipole correction. Each material's crystal and surface energy, and an insulator's band edges, were calculated once beforehand, and aren't among this design's timed runs.", "check_against_measurements": {"summary": "The work of adhesion was compared with published wetting, mostly read at second hand (Samsonov 1980, Xiao 1996, Nicholas 1998, Frage 2002, and others). Nearly all is of liquid drops, whose works were divided by 0.78, the median ratio of the liquids' measured tensions to the calculated surface energies. Only six pairs on these crystals were scored, too few for a verdict. Changes between Ag, Cu, Co and Ni on TiN were 0.89 J/m² off, against 1.68 for predicting none. The one change of substrate was 2.7 J/m² off, against a single doubtful angle for Co on ZrN, so the least change is supported only for a change of metal. On TiN and TiC, Ag, Cu, Co and Sn came out 0.5 to 1.2 J/m² too high. Pairs that reacted in the laboratory or were disputed were left out, though some are allowed here, such as Co on TiC. The angle was not scored, and the height is unchecked. Those six are all on the rock salt structure. Two that were found later, Cu on Mo₂C and Ag on Ti₂SnC, were missed by 0.1 and 0.2 J/m². The second was calculated to wet fully, so its value is just twice silver's surface energy. The other structures are unchecked, as are films of Sb, Bi and compounds.", "properties": {"work of adhesion": {"bar": "missed, with an error in a change of 1.30 J/m² where at most 0.45 was allowed, on 4 independent changes where 8 were needed", "least_change_taken_as_resolved": "1.5 J/m²"}}}, "warnings": ["This face's ending names its highest atoms, or an ionic crystal's highest cation, which needn't make up its whole outer plane.", "The film is perfectly ordered, and none of its elements is let gather at a face. Its contact angle is only formal."], "work_of_adhesion_J_per_m2": 4.0, "work_to_part_J_per_m2": 4.1, "work_to_part_before_sides_relax_J_per_m2": 4.46, "work_to_part_by_PET_MAD_J_per_m2": 3.72, "given_back_as_sides_relax_J_per_m2": {"film": 0.32, "ceramic": 0.04}, "contact_angle_degrees": 0, "metal_surface_energy_J_per_m2": 2.0, "ceramic_surface_energy_mean_of_both_faces_J_per_m2": 2.29, "first_layer_above_highest_ceramic_atom_angstrom": 2.31, "first_layer_to_nearest_ceramic_atom": {"Al–Ti": {"least_angstrom": 2.67, "mean_angstrom": 2.74, "film_atoms": 8, "film_atoms_near_the_least": 8, "near_means_within_angstrom": 0.35}, "Al–C": {"least_angstrom": 3.44, "mean_angstrom": 3.67, "film_atoms": 8, "film_atoms_near_the_least": 7, "near_means_within_angstrom": 0.35}, "Al–Al": {"least_angstrom": 9.34, "mean_angstrom": 9.51, "film_atoms": 8, "film_atoms_near_the_least": 8, "near_means_within_angstrom": 0.35}, "Ni–Ti": {"least_angstrom": 2.46, "mean_angstrom": 2.6, "film_atoms": 8, "film_atoms_near_the_least": 8, "near_means_within_angstrom": 0.35}, "Ni–C": {"least_angstrom": 3.37, "mean_angstrom": 3.56, "film_atoms": 8, "film_atoms_near_the_least": 7, "near_means_within_angstrom": 0.35}, "Ni–Al": {"least_angstrom": 9.25, "mean_angstrom": 9.37, "film_atoms": 8, "film_atoms_near_the_least": 7, "near_means_within_angstrom": 0.35}}, "in_the_top_angstrom_of_a_cell_of_the_bare_face": "1 Ti", "area_angstrom2": 89.4, "film_principal_strains": [0.0161, -0.0471], "angle_as_laid_between_film_shortest_in_plane_bond_and_face_shortest_repeat_degrees": 7.6, "k_mesh": [3, 3, 1], "crystals": ["Ti₃AlC₂ is indexed in P63/mmc, with a = 3.064 Å, c = 18.600 Å, as DFT relaxed it. It started from the Materials Project's entry mp-3747, which PET-MAD relaxed first.", "NiAl is indexed in Pm-3m, with a = 2.857 Å, as DFT relaxed it. It started from the Crystallography Open Database's entry 9008802, which PET-MAD relaxed first."], "structure_relaxed_by_PET_MAD": {"cell_angstrom": [[7.66, -2.653, 0.0], [3.064, 10.614, 0.0], [0.0, 0.0, 35.843]], "elements": ["Ti", "Ti", "Ti", "Ti", "Ti", "Ti", "Ti", "Ti", "Ti", "Ti", "Ti", "C", "C", "C", "C", "C", "C", "C", "C", "C", "C", "C", "Ti", "Ti", "Ti", "Ti", "Ti", "Ti", "Ti", "Ti", "Ti", "Ti", "Ti", "C", "C", "C", "C", "C", "C", "C", "C", "C", "C", "C", "Ti", "Ti", "Ti", "Ti", "Ti", "Ti", "Ti", "Ti", "Ti", "Ti", "Ti", "Al", "Al", "Al", "Al", "Al", "Al", "Al", "Al", "Al", "Al", "Al", "Ti", "Ti", "Ti", "Ti", "Ti", "Ti", "Ti", "Ti", "Ti", "Ti", "Ti", "C", "C", "C", "C", "C", "C", "C", "C", "C", "C", "C", "Ti", "Ti", "Ti", "Ti", "Ti", "Ti", "Ti", "Ti", "Ti", "Ti", "Ti", "C", "C", "C", "C", "C", "C", "C", "C", "C", "C", "C", "Ti", "Ti", "Ti", "Ti", "Ti", "Ti", "Ti", "Ti", "Ti", "Ti", "Ti", "Al", "Al", "Al", "Al", "Al", "Al", "Al", "Al", "Al", "Al", "Al", "Al", "Al", "Al", "Al", "Al", "Al", "Al", "Al", "Ni", "Ni", "Ni", "Ni", "Ni", "Ni", "Ni", "Ni", "Al", "Al", "Al", "Al", "Al", "Al", "Al", "Al", "Ni", "Ni", "Ni", "Ni", "Ni", "Ni", "Ni", "Ni", "Al", "Al", "Al", "Al", "Al", "Al", "Al", "Al", "Ni", "Ni", "Ni", "Ni", "Ni", "Ni", "Ni", "Ni", "Al", "Al", "Al", "Al", "Al", "Al", "Al", "Al", "Ni", "Ni", "Ni", "Ni", "Ni", "Ni", "Ni", "Ni"], "positions_angstrom": [[9.236, 3.509, 21.785], [4.596, 6.262, 21.796], [7.657, 0.813, 21.796], [3.014, 3.556, 21.794], [6.118, 3.539, 21.867], [6.091, -1.813, 21.774], [1.513, 0.887, 21.824], [4.575, 0.891, 21.817], [7.656, 6.195, 21.809], [3.097, 8.836, 21.815], [6.141, 8.901, 21.786], [3.066, 7.078, 20.712], [6.145, 7.096, 20.737], [1.51, 4.403, 20.716], [4.597, 4.437, 20.787], [7.658, 4.408, 20.778], [7.64, -0.912, 20.724], [3.045, 1.775, 20.735], [6.125, 1.774, 20.778], [9.198, 7.051, 20.729], [4.594, 9.739, 20.711], [4.597, -0.87, 20.717], [4.603, 7.96, 19.424], [7.662, 7.961, 19.42], [3.069, 5.303, 19.43], [6.126, 5.302, 19.45], [9.188, 5.3, 19.439], [1.524, 2.644, 19.423], [4.592, 2.665, 19.449], [7.646, 2.651, 19.447], [-0.004, -0.011, 19.426], [3.059, 0.012, 19.421], [6.12, 0.007, 19.427], [9.187, 3.532, 18.14], [4.597, 6.188, 18.139], [7.653, 0.884, 18.135], [3.061, 3.536, 18.139], [6.123, 3.538, 18.15], [6.125, -1.77, 18.127], [1.526, 0.881, 18.125], [4.593, 0.891, 18.138], [7.657, 6.186, 18.139], [3.061, 8.838, 18.129], [6.128, 8.845, 18.128], [3.059, 7.07, 17.059], [6.126, 7.071, 17.058], [1.526, 4.421, 17.061], [4.594, 4.42, 17.063], [7.655, 4.418, 17.065], [7.653, -0.885, 17.052], [3.061, 1.771, 17.057], [6.122, 1.772, 17.062], [9.187, 7.07, 17.055], [4.592, 9.726, 17.052], [4.593, -0.882, 17.054], [4.592, 7.958, 14.767], [7.657, 7.96, 14.767], [3.061, 5.306, 14.768], [6.125, 5.305, 14.769], [9.187, 5.304, 14.768], [1.529, 2.657, 14.766], [4.594, 2.657, 14.768], [7.656, 2.656, 14.769], [-0.005, -0.0, 14.766], [3.062, 0.003, 14.766], [6.124, 0.005, 14.766], [3.064, 7.076, 12.473], [6.128, 7.076, 12.473], [1.532, 4.422, 12.473], [4.596, 4.422, 12.473], [7.66, 4.422, 12.473], [7.66, -0.884, 12.473], [3.064, 1.769, 12.473], [6.128, 1.769, 12.473], [9.192, 7.076, 12.473], [4.596, 9.729, 12.473], [4.596, -0.884, 12.473], [9.192, 3.538, 11.401], [4.596, 6.191, 11.401], [7.66, 0.884, 11.401], [3.064, 3.538, 11.401], [6.128, 3.538, 11.401], [6.128, -1.769, 11.401], [1.532, 0.884, 11.401], [4.596, 0.884, 11.401], [7.66, 6.191, 11.401], [3.064, 8.845, 11.401], [6.128, 8.845, 11.401], [4.596, 7.96, 10.104], [7.66, 7.96, 10.104], [3.064, 5.307, 10.104], [6.128, 5.307, 10.104], [9.192, 5.307, 10.104], [1.532, 2.653, 10.104], [4.596, 2.653, 10.104], [7.66, 2.653, 10.104], [7.66, -2.653, 10.104], [3.064, -0.0, 10.104], [6.128, 0.0, 10.104], [3.064, 7.076, 8.824], [6.128, 7.076, 8.824], [1.532, 4.422, 8.824], [4.596, 4.422, 8.824], [7.66, 4.422, 8.824], [7.66, -0.884, 8.824], [3.064, 1.769, 8.824], [6.128, 1.769, 8.824], [9.192, 7.076, 8.824], [4.596, 9.729, 8.824], [4.596, -0.884, 8.824], [9.192, 3.538, 7.735], [4.596, 6.191, 7.735], [7.66, 0.884, 7.735], [3.064, 3.538, 7.735], [6.128, 3.538, 7.735], [6.128, -1.769, 7.735], [1.532, 0.884, 7.735], [4.596, 0.884, 7.735], [7.66, 6.191, 7.735], [3.064, 8.845, 7.735], [6.128, 8.845, 7.735], [4.596, 7.96, 5.5], [7.66, 7.96, 5.5], [3.064, 5.307, 5.5], [6.128, 5.307, 5.5], [9.192, 5.307, 5.5], [1.532, 2.653, 5.5], [4.596, 2.653, 5.5], [7.66, 2.653, 5.5], [10.723, 7.96, 5.5], [3.064, -0.0, 5.5], [6.128, -0.0, 5.5], [9.16, 6.823, 24.179], [12.903, 5.427, 24.203], [10.037, 9.491, 24.237], [13.787, 8.089, 24.146], [10.734, 12.219, 24.335], [14.62, 10.673, 24.23], [11.384, 14.857, 24.247], [15.267, 13.323, 24.319], [10.627, 4.724, 24.097], [6.754, 6.159, 24.169], [11.457, 7.48, 24.048], [7.647, 8.755, 24.067], [12.297, 10.242, 24.066], [8.536, 11.377, 24.168], [13.001, 12.794, 24.037], [9.172, 14.088, 24.362], [11.076, 6.137, 26.199], [7.251, 7.472, 26.23], [11.868, 8.788, 26.196], [8.026, 10.093, 26.227], [12.634, 11.447, 26.234], [8.792, 12.731, 26.306], [13.372, 14.091, 26.237], [9.548, 15.449, 26.309], [8.79, 5.494, 26.291], [12.604, 4.154, 26.292], [9.556, 8.121, 26.273], [13.384, 6.798, 26.252], [10.336, 10.769, 26.303], [14.15, 9.42, 26.275], [11.084, 13.467, 26.334], [14.92, 12.062, 26.324], [9.174, 6.795, 28.322], [13.004, 5.468, 28.322], [9.94, 9.448, 28.322], [13.77, 8.122, 28.322], [10.706, 12.102, 28.322], [14.536, 10.775, 28.322], [11.472, 14.755, 28.322], [15.302, 13.428, 28.322], [10.706, 4.805, 28.322], [6.876, 6.132, 28.322], [11.472, 7.458, 28.322], [7.642, 8.785, 28.322], [12.238, 10.112, 28.322], [8.408, 11.438, 28.322], [13.004, 12.765, 28.322], [9.174, 14.092, 28.322], [11.089, 6.132, 30.343], [7.259, 7.458, 30.343], [11.855, 8.785, 30.343], [8.025, 10.112, 30.343], [12.621, 11.438, 30.343], [8.791, 12.765, 30.343], [13.387, 14.092, 30.343], [9.557, 15.419, 30.343], [8.791, 5.468, 30.343], [12.621, 4.142, 30.343], [9.557, 8.122, 30.343], [13.387, 6.795, 30.343], [10.323, 10.775, 30.343], [14.153, 9.448, 30.343], [11.089, 13.428, 30.343], [14.919, 12.102, 30.343]]}, "structure_relaxed_by_DFT": {"cell_angstrom": [[7.66, -2.653, 0.0], [3.064, 10.614, 0.0], [0.0, 0.0, 35.843]], "elements": ["Ti", "Ti", "Ti", "Ti", "Ti", "Ti", "Ti", "Ti", "Ti", "Ti", "Ti", "C", "C", "C", "C", "C", "C", "C", "C", "C", "C", "C", "Ti", "Ti", "Ti", "Ti", "Ti", "Ti", "Ti", "Ti", "Ti", "Ti", "Ti", "C", "C", "C", "C", "C", "C", "C", "C", "C", "C", "C", "Ti", "Ti", "Ti", "Ti", "Ti", "Ti", "Ti", "Ti", "Ti", "Ti", "Ti", "Al", "Al", "Al", "Al", "Al", "Al", "Al", "Al", "Al", "Al", "Al", "Ti", "Ti", "Ti", "Ti", "Ti", "Ti", "Ti", "Ti", "Ti", "Ti", "Ti", "C", "C", "C", "C", "C", "C", "C", "C", "C", "C", "C", "Ti", "Ti", "Ti", "Ti", "Ti", "Ti", "Ti", "Ti", "Ti", "Ti", "Ti", "C", "C", "C", "C", "C", "C", "C", "C", "C", "C", "C", "Ti", "Ti", "Ti", "Ti", "Ti", "Ti", "Ti", "Ti", "Ti", "Ti", "Ti", "Al", "Al", "Al", "Al", "Al", "Al", "Al", "Al", "Al", "Al", "Al", "Al", "Al", "Al", "Al", "Al", "Al", "Al", "Al", "Ni", "Ni", "Ni", "Ni", "Ni", "Ni", "Ni", "Ni", "Al", "Al", "Al", "Al", "Al", "Al", "Al", "Al", "Ni", "Ni", "Ni", "Ni", "Ni", "Ni", "Ni", "Ni", "Al", "Al", "Al", "Al", "Al", "Al", "Al", "Al", "Ni", "Ni", "Ni", "Ni", "Ni", "Ni", "Ni", "Ni", "Al", "Al", "Al", "Al", "Al", "Al", "Al", "Al", "Ni", "Ni", "Ni", "Ni", "Ni", "Ni", "Ni", "Ni"], "positions_angstrom": [[9.237, 3.505, 21.766], [4.588, 6.239, 21.763], [7.676, 0.822, 21.768], [3.014, 3.538, 21.771], [6.117, 3.529, 21.83], [6.107, -1.805, 21.761], [1.525, 0.876, 21.79], [4.578, 0.89, 21.802], [7.652, 6.196, 21.797], [3.103, 8.839, 21.785], [6.14, 8.888, 21.765], [3.069, 7.073, 20.689], [6.134, 7.089, 20.712], [1.523, 4.406, 20.686], [4.592, 4.43, 20.748], [7.662, 4.41, 20.752], [7.649, -0.907, 20.699], [3.054, 1.768, 20.697], [6.128, 1.76, 20.742], [9.196, 7.057, 20.715], [4.6, 9.731, 20.679], [4.598, -0.878, 20.7], [4.602, 7.965, 19.404], [7.658, 7.953, 19.414], [3.066, 5.3, 19.407], [6.13, 5.302, 19.436], [9.193, 5.302, 19.423], [1.529, 2.64, 19.408], [4.594, 2.652, 19.434], [7.653, 2.647, 19.43], [0.001, -0.01, 19.413], [3.06, 0.006, 19.411], [6.12, -0.006, 19.414], [9.189, 3.531, 18.133], [4.598, 6.187, 18.132], [7.655, 0.881, 18.13], [3.064, 3.535, 18.13], [6.125, 3.536, 18.146], [6.125, -1.773, 18.123], [1.53, 0.879, 18.118], [4.596, 0.885, 18.13], [7.658, 6.185, 18.135], [3.062, 8.837, 18.123], [6.13, 8.843, 18.121], [3.063, 7.069, 17.052], [6.127, 7.067, 17.053], [1.529, 4.418, 17.054], [4.598, 4.416, 17.06], [7.659, 4.418, 17.064], [7.657, -0.887, 17.05], [3.065, 1.768, 17.05], [6.127, 1.771, 17.059], [9.19, 7.071, 17.053], [4.595, 9.724, 17.045], [4.594, -0.885, 17.049], [4.596, 7.954, 14.764], [7.66, 7.957, 14.765], [3.066, 5.302, 14.767], [6.13, 5.302, 14.767], [9.19, 5.303, 14.767], [1.532, 2.653, 14.764], [4.599, 2.653, 14.766], [7.66, 2.654, 14.767], [-0.002, -0.002, 14.764], [3.065, -0.0, 14.763], [6.129, 0.003, 14.765], [3.064, 7.076, 12.473], [6.128, 7.076, 12.473], [1.532, 4.422, 12.473], [4.596, 4.422, 12.473], [7.66, 4.422, 12.473], [7.66, -0.884, 12.473], [3.064, 1.769, 12.473], [6.128, 1.769, 12.473], [9.192, 7.076, 12.473], [4.596, 9.729, 12.473], [4.596, -0.884, 12.473], [9.192, 3.538, 11.401], [4.596, 6.191, 11.401], [7.66, 0.884, 11.401], [3.064, 3.538, 11.401], [6.128, 3.538, 11.401], [6.128, -1.769, 11.401], [1.532, 0.884, 11.401], [4.596, 0.884, 11.401], [7.66, 6.191, 11.401], [3.064, 8.845, 11.401], [6.128, 8.845, 11.401], [4.596, 7.96, 10.104], [7.66, 7.96, 10.104], [3.064, 5.307, 10.104], [6.128, 5.307, 10.104], [9.192, 5.307, 10.104], [1.532, 2.653, 10.104], [4.596, 2.653, 10.104], [7.66, 2.653, 10.104], [7.66, -2.653, 10.104], [3.064, 0.0, 10.104], [6.128, 0.0, 10.104], [3.064, 7.076, 8.824], [6.128, 7.076, 8.824], [1.532, 4.422, 8.824], [4.596, 4.422, 8.824], [7.66, 4.422, 8.824], [7.66, -0.884, 8.824], [3.064, 1.769, 8.824], [6.128, 1.769, 8.824], [9.192, 7.076, 8.824], [4.596, 9.729, 8.824], [4.596, -0.884, 8.824], [9.192, 3.538, 7.735], [4.596, 6.191, 7.735], [7.66, 0.884, 7.735], [3.064, 3.538, 7.735], [6.128, 3.538, 7.735], [6.128, -1.769, 7.735], [1.532, 0.884, 7.735], [4.596, 0.884, 7.735], [7.66, 6.191, 7.735], [3.064, 8.845, 7.735], [6.128, 8.845, 7.735], [4.596, 7.96, 5.5], [7.66, 7.96, 5.5], [3.064, 5.307, 5.5], [6.128, 5.307, 5.5], [9.192, 5.307, 5.5], [1.532, 2.653, 5.5], [4.596, 2.653, 5.5], [7.66, 2.653, 5.5], [10.723, 7.96, 5.5], [3.064, -0.0, 5.5], [6.128, -0.0, 5.5], [9.155, 6.831, 24.151], [12.887, 5.43, 24.174], [10.041, 9.497, 24.219], [13.785, 8.084, 24.106], [10.745, 12.22, 24.315], [14.616, 10.671, 24.2], [11.391, 14.861, 24.234], [15.245, 13.332, 24.303], [10.616, 4.736, 24.039], [6.728, 6.155, 24.115], [11.451, 7.484, 23.998], [7.643, 8.754, 24.03], [12.297, 10.243, 24.01], [8.551, 11.383, 24.127], [12.996, 12.801, 23.975], [9.174, 14.1, 24.294], [11.075, 6.144, 26.147], [7.249, 7.473, 26.174], [11.873, 8.785, 26.145], [8.026, 10.097, 26.174], [12.639, 11.444, 26.178], [8.792, 12.739, 26.251], [13.37, 14.097, 26.184], [9.548, 15.448, 26.258], [8.787, 5.504, 26.258], [12.606, 4.155, 26.273], [9.552, 8.129, 26.243], [13.388, 6.794, 26.223], [10.338, 10.774, 26.282], [14.155, 9.419, 26.237], [11.087, 13.472, 26.309], [14.918, 12.064, 26.294], [9.173, 6.798, 28.281], [13.003, 5.471, 28.281], [9.939, 9.451, 28.281], [13.769, 8.124, 28.281], [10.705, 12.105, 28.281], [14.535, 10.778, 28.281], [11.471, 14.758, 28.281], [15.301, 13.431, 28.281], [10.705, 4.808, 28.281], [6.875, 6.134, 28.281], [11.471, 7.461, 28.281], [7.641, 8.788, 28.281], [12.237, 10.115, 28.281], [8.407, 11.441, 28.281], [13.003, 12.768, 28.281], [9.173, 14.095, 28.281], [11.088, 6.134, 30.301], [7.258, 7.461, 30.301], [11.854, 8.788, 30.301], [8.024, 10.115, 30.301], [12.62, 11.441, 30.301], [8.79, 12.768, 30.301], [13.386, 14.095, 30.301], [9.556, 15.422, 30.301], [8.79, 5.471, 30.301], [12.62, 4.144, 30.301], [9.556, 8.124, 30.301], [13.386, 6.798, 30.301], [10.322, 10.778, 30.301], [14.152, 9.451, 30.301], [11.088, 13.431, 30.301], [14.918, 12.105, 30.301]]}, "work_of_adhesion_is_capped": "The calculated work to part is larger than the metal's own work of cohesion, so the work of adhesion is the latter. The work to part is the interface's, and a margin of under about 0.1 J/m² doesn't settle which would break first.", "run_times": ["search of a film's placings with PET-MAD (196 atoms): 64 s on 16 vCPUs (AMD EPYC).", "r²SCAN+rVV10 relaxation of a slab, 5 runs (64 to 196 atoms): 68 to 706 s each on 16 vCPUs (AMD EPYC, Intel Xeon)."]}